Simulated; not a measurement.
{"formula": "Cs2Cd3F8", "space_group": "C2/m", "property": "effective masses", "method": {"name": "r²SCAN without spin–orbit coupling or phonons, as the bare bands' conductivity masses, averaged over each edge's carriers at 300 K", "program": "The DFT code and BoltzTraP2 26.3.1", "known_error": "We have no test on bands as narrow as its holes', whose masses depend strongly on the functional, and whose real carriers often hop as small polarons, while in our tests the electrons' masses of 12 semiconductors were 8% off HSE06's."}, "notes": ["A carrier's mass is the harmonic mean over directions.", "The distance to the next band is the least at one k-point, among the states within 0.1 eV of the edge.", "Values are capped at 50 mₑ. A heavier mass is only rough, and the interpolation's noise can make it far too light.", "Coordinates of k are in the reciprocal axes of the conventional cell.", "The remaining notes are on the crystal's structure and ground state.", "The gap of a halide in r²SCAN is typically 25 to 35% too narrow, by our tests."], "values": {"electron_mass_mₑ": 0.58, "electron_masses_by_direction_mₑ": {"along b": 0.53, "at 2° from c": 0.54, "at 2° from the normal to the bc plane": 0.69}, "electron_density_of_states_mass_mₑ": 0.58, "effective_density_of_conduction_states_at_300_K_per_cm3": 1.1e+19, "conduction_bottom_at": "Γ", "distance_to_the_next_conduction_band_eV": 2.88, "hole_mass_mₑ": 9.3, "hole_masses_by_direction_mₑ": {"along c": 3.8, "along b": 18, "normal to the bc plane": "over 50"}, "hole_density_of_states_mass_mₑ": 9.8, "effective_density_of_valence_states_at_300_K_per_cm3": 7.7e+20, "valence_top_at": "zone-boundary point k = (0, 0, 0.5)", "distance_to_the_next_valence_band_eV": 0.17}, "structure": {"cell": {"a": 13.831, "b": 7.005, "c": 5.966, "beta": 109.36}, "sites": [["Cs", "4i", 0.2781, 0, 0.8272], ["Cd", "2a", 0, 0, 0], ["Cd", "4h", 0, 0.2566, 0.5], ["F", "4i", 0.0851, 0, 0.4014], ["F", "4i", 0.3987, 0, 0.5113], ["F", "8j", 0.0898, 0.2134, 0.8791]], "relaxed_in": "r²SCAN", "starting_structure": "a calculated one from the Alexandria database"}, "ground_state": {"method": "r²SCAN", "program": "dft", "energy_above_hull_meV_per_atom": 65, "magnetic_order": "none"}, "notes_on_the_results": {"notes": ["Holes, whose edge lies at the zone-boundary point k = (0, 0, 0.5): 3.82 mₑ along c, 18.1 along b and 160 normal to the bc plane, with a harmonic mean of 9.28. Their density-of-states mass, with all bands and valleys, is 9.83 mₑ. At the edge's own wavevector, the next band lies 0.33 eV lower. Among the states within 0.1 eV of the edge, that vertical distance falls to about 0.17 eV."]}, "run_times": {"this_property": ["r²SCAN single point with band energies, 5 runs (13 atoms, 48 k-points): from 5 s (bands at 148 k-points) to 18 s (bands at 320 k-points) on 16 vCPUs, summing to 55 s.", "BoltzTraP2, band interpolation and Boltzmann transport (13 atoms, 6 bands, 413 irreducible k-points): 5 s on 4 vCPUs (Intel Xeon).", "Together these used 15 vCPU-minutes."]}}